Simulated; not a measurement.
{"material": "A free film of monoclinic (P2₁/c) HfO2 with (-111) faces, 6 layers of cations thick, in a 2×1 cell, at its crystal's own lattice, bare, doped with 1 × (1 Si for Hf) in the cell", "series": ["A free film of monoclinic (P2₁/c) HfO2 with (-111) faces, 6 layers of cations thick, at its crystal's own lattice, bare, doped with 1 × (1 Si for Hf) in the cell. What changes is the cell, in which a larger one dilutes the dopants.", "A free film of a compound in the phase monoclinic (P2₁/c) with (-111) faces, 6 layers of cations thick, in a 2×1 cell, at its crystal's own lattice, bare, doped with 1 × (1 Si for the host's cation) in the cell. What changes is the compound.", "A free film of monoclinic (P2₁/c) HfO2 with (-111) faces, 6 layers of cations thick, in a 2×1 cell, at its crystal's own lattice, bare, doped with 1 × (a dopant's neutral group) in the cell. What changes is the dopant.", "A free film of HfO2, 6 layers of cations thick, with 8 in each, at its crystal's own lattice, doped with 1 × (1 Si for Hf) in the cell. What changes is the phase and its face."], "method": "Plane-wave PAW DFT in VASP 6.6.1, with static nuclei and a 600 eV cutoff, on a neutral periodic film of Hf47SiO96 with 14 Å of vacuum and a dipole correction. It was cut from the crystal's r²SCAN+rVV10 structure (indexed on a cell of 5.087, 5.183 and 5.249 Å at 90.0°, 99.3° and 90.0°), with a face of 13.386 × 7.262 Å at 63.7°. Energies are on a 1×1 k-mesh that is shifted off Γ. Levels are on a 1×2 one with Γ, which can miss a band's edge, and so are HSE06's energies, as differences from r²SCAN+rVV10's. One-shot HSE06 is HSE06's energy and levels on r²SCAN+rVV10's orbitals, without self-consistency. There is no vibrational energy, substrate or electrode. The cell has 48 cation sites, 8 in each layer, so the dopants aren't dilute. At each depth the learned potential PET-MAD, with an electrostatic term of ours, searched their sites and surroundings, from the undoped film's r²SCAN+rVV10 structure. The dopants stay in the named layers of cations, or for an anion beside them, and anything that only balances their charge may lie about a layer further. The middle is only 2 layers under a face's, so it isn't the bulk. It is both central layers, which dopants may share, so the sign of the vacuum's step there can depend on which the search took. r²SCAN+rVV10 relaxed the lowest few, with every atom free and steps from PET-MAD, and the other functionals' values are single points on the lowest that keeps the phase, or failing that the lowest. For the solution energy the undoped film takes up 1 cation of α-cristobalite and gives off 1 cation of monoclinic HfO2. By our own mark, a doped film keeps its phase if the bonds of the half of its cations that lie furthest from the dopants are, as vectors, within 0.16 Å of the undoped film's on average.", "known_errors": ["r²SCAN+rVV10's segregation energies, against 4 estimated from annealed surfaces (Y in ZrO2 and Al2O3, Ca in MgO and Mg in Al2O3): 143% off on average (our mark is 50%), and 3 are too large in size; 4 of 4 have the right sign. This missed our marks. Their trends across dopants, and the solution energies, are unchecked.", "The crystals' ionisation energies in HSE06, one-shot or self-consistent, against 9 from photoemission on oxides and GaN: 7% off on average (our mark is 10%), and 3 are too large in size; the changes between them are 71% off (mark 50%), and 24 of 27 go the right way. This missed our marks.", "A search with twice the effort, from another seed, found a lower form, by over 0.05 eV a cell, in 3 of 35 of the dopants' depths that keep their phase. The largest gain was 1.05 eV a cell, or 70% of their mean solution energy.", "In PBEsol, Quantum ESPRESSO's energies for each area differ from VASP's by 1.1% on average, in 82 of our bare films.", "On average over the 348 of our bare HfO2 films that had both, one-shot HSE06 differs from self-consistent HSE06 by 0.3% in the energy for each area, +0.05 eV (+0.6%) in the ionisation energy and +0.13 eV (+2.5%) in the gap.", "Another code, our DFT code, with its own PAW files, puts the polar, antipolar and tetragonal crystals' r²SCAN+rVV10 energies over the monoclinic's within 2.1 meV per cation of VASP's, and within 3.5%.", "A dopant's own empty level may be further off. One-shot gaps are wider than self-consistent ones by 10% in TiO2, 32% in CeO2, and within 5% of them in our other compounds that had both.", "A doped film often has several nearly tied forms, and which is lowest can change the vacuum's step by 1 eV, or as much as its whole size."], "thickness_at_the_crystal's_density_nm": 1.88, "segregation_energy_eV_per_Si": {"about": "The film's energy with the dopants there, over that with them in its middle.", "in the top layer": {"r²SCAN+rVV10": -1.294, "r²SCAN": -1.262, "PBEsol": -1.185, "LDA": -1.234, "one-shot HSE06": -1.345, "methods_agree_on_the_sign": "yes"}, "in the second layer": {"r²SCAN+rVV10": -0.155, "r²SCAN": -0.068, "PBEsol": -0.206, "LDA": -0.323, "one-shot HSE06": -0.022, "methods_agree_on_the_sign": "too close to tell"}}, "about_the_edges": "Against the vacuum beside each face. The film's own edges are its last filled and first empty levels, wherever in the film they lie.", "the_undoped_film's_own_edges_eV": {"r²SCAN+rVV10": {"top": {"ionisation_energy": 6.85, "electron_affinity": 2.66}, "bottom": {"ionisation_energy": 6.85, "electron_affinity": 2.66}, "gap": 4.18}, "one-shot HSE06": {"top": {"ionisation_energy": 7.6, "electron_affinity": 2.2}, "bottom": {"ionisation_energy": 7.6, "electron_affinity": 2.2}, "gap": 5.4}}, "about_the_sites": "Coordinations are Hoppe's effective ones, with their weighted bond lengths, and charges are Bader's.", "with_the_dopants": {"in the top layer": {"search": "PET-MAD relaxed 175 starts, of which 0 left the phase, and r²SCAN+rVV10 relaxed 3. Of PET-MAD's starts, 1 came from the forms that like dopants or hosts take. The others ended +0.07 and +0.08 eV from this one.", "r²SCAN+rVV10_change_in_the_bonds_far_from_them_A": 0.01, "that_change_in_each_layer_from_the_top_A": [0.38, 0.09, 0.04, 0.02, 0.01, 0.0], "solution_energy_eV_per_Si": {"r²SCAN+rVV10": 1.02, "r²SCAN": 1.088, "PBEsol": 0.979, "LDA": 0.884, "one-shot HSE06": 1.063, "methods_agree_on_the_sign": "yes"}, "change_from_the_undoped_film_in_the_top's_vacuum_over_the_bottom's_eV": {"r²SCAN+rVV10": 0.44, "r²SCAN": 0.45, "PBEsol": 0.42, "LDA": 0.41}, "the_film's_own_edges_eV": {"r²SCAN+rVV10": {"top": {"ionisation_energy": 7.29, "electron_affinity": 3.09}, "bottom": {"ionisation_energy": 6.84, "electron_affinity": 2.65}, "gap": 4.2}, "one-shot HSE06": {"top": {"ionisation_energy": 8.04, "electron_affinity": 2.63}, "bottom": {"ionisation_energy": 7.6, "electron_affinity": 2.18}, "gap": 5.42}}, "r²SCAN+rVV10_sites": [{"what": "Si", "depth_under_the_top_layer_A": 0.25, "coordination": 4.0, "bond_A": 1.641, "bader_charge_e": 3.19}]}, "in the second layer": {"search": "PET-MAD relaxed 194 starts, of which 0 left the phase, and r²SCAN+rVV10 relaxed 3. Of PET-MAD's starts, 2 came from the forms that like dopants or hosts take. The others ended +0.07 and +0.12 eV from this one.", "r²SCAN+rVV10_change_in_the_bonds_far_from_them_A": 0.02, "that_change_in_each_layer_from_the_top_A": [0.08, 0.16, 0.07, 0.03, 0.01, 0.0], "solution_energy_eV_per_Si": {"r²SCAN+rVV10": 2.159, "r²SCAN": 2.282, "PBEsol": 1.958, "LDA": 1.796, "one-shot HSE06": 2.386, "methods_agree_on_the_sign": "yes"}, "change_from_the_undoped_film_in_the_top's_vacuum_over_the_bottom's_eV": {"r²SCAN+rVV10": -0.05, "r²SCAN": -0.05, "PBEsol": -0.05, "LDA": -0.05}, "the_film's_own_edges_eV": {"r²SCAN+rVV10": {"top": {"ionisation_energy": 6.8, "electron_affinity": 2.59}, "bottom": {"ionisation_energy": 6.85, "electron_affinity": 2.64}, "gap": 4.21}, "one-shot HSE06": {"top": {"ionisation_energy": 7.55, "electron_affinity": 2.12}, "bottom": {"ionisation_energy": 7.6, "electron_affinity": 2.18}, "gap": 5.43}}, "r²SCAN+rVV10_sites": [{"what": "Si", "depth_under_the_top_layer_A": 2.97, "coordination": 4.7, "bond_A": 1.775, "bader_charge_e": 3.18}]}, "in the middle": {"search": "PET-MAD relaxed 199 starts, of which 0 left the phase, and r²SCAN+rVV10 relaxed 3. Of PET-MAD's starts, 2 came from the forms that like dopants or hosts take. The others ended +0.01 and +0.06 eV from this one.", "r²SCAN+rVV10_change_in_the_bonds_far_from_them_A": 0.04, "that_change_in_each_layer_from_the_top_A": [0.05, 0.1, 0.21, 0.07, 0.03, 0.02], "solution_energy_eV_per_Si": {"r²SCAN+rVV10": 2.314, "r²SCAN": 2.35, "PBEsol": 2.164, "LDA": 2.119, "one-shot HSE06": 2.408, "methods_agree_on_the_sign": "yes"}, "change_from_the_undoped_film_in_the_top's_vacuum_over_the_bottom's_eV": {"r²SCAN+rVV10": 0.24, "r²SCAN": 0.24, "PBEsol": 0.21, "LDA": 0.21}, "the_film's_own_edges_eV": {"r²SCAN+rVV10": {"top": {"ionisation_energy": 6.86, "electron_affinity": 2.85}, "bottom": {"ionisation_energy": 6.62, "electron_affinity": 2.61}, "gap": 4.01}, "one-shot HSE06": {"top": {"ionisation_energy": 7.61, "electron_affinity": 2.38}, "bottom": {"ionisation_energy": 7.37, "electron_affinity": 2.15}, "gap": 5.23}}, "r²SCAN+rVV10_sites": [{"what": "Si", "depth_under_the_top_layer_A": 6.5, "coordination": 3.9, "bond_A": 1.68, "bader_charge_e": 3.18}]}}, "r²SCAN+rVV10_structure_with_the_dopants_in_the_top_layer": {"cell_A": [[13.386, 0.0, 0.0], [3.221, 6.509, 0.0], [0.0, 0.0, 32.2]], "fractional_positions": {"O": "0.2482 0.8331 0.7823; 0.7356 0.8567 0.7816; 0.1382 0.5354 0.7800; 0.9293 0.9682 0.7691; 0.6988 0.4724 0.7665; 0.4368 0.0079 0.7613; 0.0469 0.1431 0.7550; 0.4343 0.4125 0.7550; 0.9142 0.5129 0.7516; 0.5771 0.0894 0.7281; 0.2394 0.1578 0.7226; 0.7550 0.1533 0.7214; 0.5156 0.6675 0.7204; 0.0279 0.6847 0.7142; 0.2163 0.7780 0.7075; 0.7323 0.7328 0.7062; 0.3923 0.2346 0.6880; 0.8965 0.2352 0.6853; 0.0741 0.3450 0.6735; 0.5774 0.3462 0.6729; 0.3539 0.8689 0.6672; 0.8532 0.8640 0.6671; 0.1969 0.5098 0.6499; 0.6954 0.5077 0.6492; 0.5600 0.8907 0.6461; 0.0596 0.8921 0.6423; 0.3998 0.5342 0.6268; 0.8999 0.5346 0.6251; 0.1787 0.0625 0.6201; 0.6779 0.0596 0.6200; 0.3636 0.1712 0.6102; 0.8635 0.1718 0.6083; 0.5432 0.6052 0.5875; 0.0456 0.5991 0.5866; 0.2272 0.7146 0.5759; 0.7262 0.7147 0.5757; 0.5070 0.2380 0.5705; 0.0074 0.2382 0.5691; 0.3471 0.8857 0.5547; 0.8468 0.8858 0.5544; 0.7087 0.2636 0.5442; 0.2098 0.2625 0.5441; 0.5497 0.9108 0.5287; 0.0503 0.9088 0.5284; 0.3306 0.4318 0.5225; 0.8296 0.4326 0.5221; 0.5090 0.5522 0.5111; 0.0098 0.5527 0.5104; 0.1986 0.9647 0.4898; 0.6985 0.9645 0.4897; 0.3780 0.0841 0.4785; 0.8779 0.0841 0.4782; 0.6573 0.6092 0.4723; 0.1582 0.6087 0.4719; 0.4986 0.2559 0.4576; 0.9983 0.2558 0.4575; 0.3604 0.6318 0.4454; 0.8602 0.6319 0.4451; 0.7013 0.2796 0.4313; 0.2016 0.2788 0.4312; 0.4811 0.8029 0.4246; 0.9811 0.8026 0.4245; 0.6600 0.9256 0.4130; 0.1605 0.9253 0.4130; 0.3491 0.3346 0.3921; 0.8490 0.3346 0.3920; 0.5307 0.4519 0.3810; 0.0308 0.4517 0.3808; 0.3089 0.9802 0.3742; 0.8087 0.9803 0.3742; 0.6511 0.6241 0.3607; 0.1512 0.6240 0.3606; 0.5120 0.0032 0.3476; 0.0120 0.0032 0.3476; 0.3551 0.6493 0.3336; 0.8550 0.6495 0.3335; 0.6323 0.1752 0.3265; 0.1324 0.1749 0.3264; 0.3121 0.2859 0.3147; 0.8120 0.2859 0.3146; 0.5057 0.7002 0.2951; 0.0057 0.7002 0.2951; 0.6824 0.8284 0.2845; 0.1825 0.8282 0.2845; 0.4595 0.3543 0.2781; 0.9595 0.3542 0.2781; 0.2975 0.9980 0.2540; 0.7974 0.9981 0.2540; 0.1638 0.3613 0.2463; 0.6638 0.3613 0.2463; 0.5139 0.0270 0.2350; 0.0140 0.0269 0.2349; 0.7808 0.5403 0.2314; 0.2809 0.5401 0.2313; 0.4704 0.6704 0.2177; 0.9704 0.6703 0.2177", "Hf": "0.1132 0.8123 0.7579; 0.6288 0.7908 0.7533; 0.8753 0.2634 0.7467; 0.0854 0.3853 0.7421; 0.5949 0.3640 0.7374; 0.8507 0.8221 0.7373; 0.3347 0.8579 0.7369; 0.2541 0.2031 0.6588; 0.7606 0.1970 0.6564; 0.5168 0.6532 0.6498; 0.0181 0.6528 0.6496; 0.2359 0.7511 0.6449; 0.7381 0.7466 0.6436; 0.4999 0.1980 0.6360; 0.0005 0.2014 0.6354; 0.4069 0.5756 0.5603; 0.9081 0.5749 0.5594; 0.1708 0.0212 0.5517; 0.6705 0.0216 0.5515; 0.3863 0.1254 0.5472; 0.8872 0.1248 0.5460; 0.6479 0.5739 0.5385; 0.1488 0.5737 0.5385; 0.5588 0.9451 0.4621; 0.0594 0.9444 0.4619; 0.3216 0.3916 0.4545; 0.8212 0.3923 0.4543; 0.5373 0.4959 0.4491; 0.0378 0.4953 0.4487; 0.3001 0.9429 0.4407; 0.7998 0.9427 0.4405; 0.7101 0.3145 0.3652; 0.2103 0.3142 0.3651; 0.4729 0.7631 0.3567; 0.9729 0.7630 0.3566; 0.6914 0.8603 0.3505; 0.1915 0.8602 0.3505; 0.4503 0.3169 0.3434; 0.9503 0.3168 0.3433; 0.6214 0.1328 0.2628; 0.1214 0.1327 0.2627; 0.3665 0.6824 0.2622; 0.8664 0.6825 0.2621; 0.3410 0.2417 0.2538; 0.8409 0.2418 0.2538; 0.5979 0.6854 0.2454; 0.0979 0.6853 0.2454", "Si": "0.4413 0.1990 0.7357"}}, "run_times": ["a crystal's r²SCAN+rVV10 relaxation in VASP, with steps from PET-MAD (12 atoms): 473 s on 16 vCPUs (AMD EPYC).", "a search of the faces with the learned potential PET-MAD, 4 runs (72 to 144 atoms): 205 to 879 s each on 16 vCPUs (AMD EPYC, Intel Xeon).", "a film's r²SCAN+rVV10 relaxation in VASP, with steps from PET-MAD (72 atoms): 1,183 s on 16 vCPUs (AMD EPYC).", "a film's r²SCAN+rVV10 relaxation in VASP, with steps from PET-MAD, 11 runs (144 atoms): 1,123 to 2,567 s each on 32 vCPUs (AMD EPYC, Intel Xeon).", "a search of the dopants' sites with the learned potential PET-MAD, 6 runs (144 atoms): 259 to 581 s each on 32 vCPUs (AMD EPYC, Intel Xeon).", "a search of the dopants' sites with the learned potential PET-MAD, 3 runs (144 atoms): 66 to 145 s each on 8 vCPUs (AMD EPYC, Intel Xeon).", "a film's single points in VASP, in r²SCAN+rVV10, r²SCAN, PBEsol and the LDA, with Bader's charges by critic2, 4 runs (144 atoms): 2,759 to 3,532 s each on 32 vCPUs (AMD EPYC).", "a film's one-shot HSE06 single point in VASP, after one in r²SCAN+rVV10, 4 runs (144 atoms): 3,489 to 3,928 s each on 32 vCPUs (AMD EPYC, Intel Xeon).", "a crystal's single points in VASP, in r²SCAN+rVV10, r²SCAN, PBEsol and the LDA, with Bader's charges by critic2, 2 runs (12 to 24 atoms): 203 to 278 s each on 8 vCPUs (AMD EPYC, Intel Xeon).", "a crystal's one-shot HSE06 single point in VASP, after one in r²SCAN+rVV10 (24 atoms): 340 s on 16 vCPUs (Intel Xeon).", "a crystal's r²SCAN+rVV10 relaxation in VASP, with steps from PET-MAD (12 atoms): 447 s on 8 vCPUs (AMD EPYC).", "a crystal's one-shot HSE06 single point in VASP, after one in r²SCAN+rVV10, 2 runs (12 atoms): 104 to 135 s each on 8 vCPUs (AMD EPYC).", "a crystal's single points in VASP, in r²SCAN+rVV10, r²SCAN, PBEsol and the LDA, with Bader's charges by critic2 (12 atoms): 176 s on 16 vCPUs (AMD EPYC)."]}